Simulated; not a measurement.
{"formula": "Sr2Al2SiO7", "space_group": "P2_1", "property": "refractive index and optical absorption", "method": {"name": "r²SCAN by independent particles, moved to HSE06's gap, without excitons, local fields, phonons or spin–orbit coupling", "program": "dft", "known_error": "In our tests on 54 crystals with direct gaps over 1.2 eV, it missed the refractive index measured below the gap by 3% on average, while Abbe numbers were about a quarter too high, and absorption near the edge was often only half the measured."}, "notes": ["The remaining notes are on the crystal's structure and ground state.", "The gap in r²SCAN is typically 20 to 30% too narrow, by our tests."], "values": {"refractive_index_at_long_wavelengths": 1.65, "electronic_permittivity": 2.71, "refractive_index_at_589_nm": 1.66, "birefringence_at_long_wavelengths": 0.008, "birefringence_at_589_nm": 0.008, "abbe_number": 65, "onset_of_direct_absorption_at_1_per_μm_eV": 6.32, "onset_above_band_gap_eV": 0.34, "onset_of_direct_absorption_at_10_per_μm_eV": 7.53, "direct_absorption_at_589_nm_per_μm": 0, "efficiency_of_an_ideal_solar_cell_0.5_μm_thick_by_direct_absorption_percent": 0.0}, "structure": {"cell": {"a": 5.268, "b": 7.836, "c": 7.846, "beta": 89.62}, "sites": [["Sr", "2a", 0.0042, 0, 0.0976], ["Sr", "2a", 0.0164, 0.6779, 0.4224], ["Al", "2a", 0.4669, 0.4763, 0.6074], ["Al", "2a", 0.499, 0.3344, 0.2466], ["Si", "2a", 0.4571, 0.1924, 0.8915], ["O", "2a", 0.2077, 0.9774, 0.388], ["O", "2a", 0.2392, 0.6932, 0.1045], ["O", "2a", 0.3141, 0.6655, 0.6788], ["O", "2a", 0.3186, 0.42, 0.4139], ["O", "2a", 0.3196, 0.2529, 0.0718], ["O", "2a", 0.3274, 0.0066, 0.8467], ["O", "2a", 0.3386, 0.3222, 0.7499]], "relaxed_in": "r²SCAN", "starting_structure": "a calculated one from the Materials Project"}, "ground_state": {"method": "r²SCAN", "program": "dft", "energy_above_hull_meV_per_atom": 0, "magnetic_order": "none"}, "notes_on_the_results": {"notes": ["Every transition is moved up by 1.04 eV, which makes the least direct gap 6.18 eV, as in HSE06. The band gap in HSE06 is 5.98 eV, and without phonons nothing is absorbed between the two.", "The transition across r²SCAN's least direct gap, at Γ, is weak: its Kane energy 2|p|²/m is 0.66 eV, as a mean over polarisations. The first transition at that point whose mean Kane energy is 1 eV or more lies 0.85 eV higher.", "Some polarisation reaches 1 per μm at 6.22 eV, and at 6.68 eV all of them do, a spread of 0.46 eV. The first polarisation lies along b and the last at 3° from a, 90° apart.", "Up to 13 eV, the mean ε₂, smoothed, has a peak of 3.3 at 11.0 eV.", "The onsets share the error of HSE06's gap. In our tests on crystals other than halides to which it gave 4 to 6 eV, HSE06 missed 14 measured band gaps by 0.4 eV on average, nearly always too narrow, and 28 edges of absorption by as much, either way."]}, "run_times": {"this_property": ["HSE06 single point with band energies (24 atoms, 16 k-points, bands at 4 k-points): 32 s on 16 vCPUs (AMD EPYC).", "r²SCAN single point with independent-particle optics, 2 runs (24 atoms, 54 k-points): 53 s (1 k-point for the optics, 65 empty bands) and 14 min (91 empty bands) on 4 vCPUs (AMD EPYC).", "Together these used 67 vCPU-minutes."]}}